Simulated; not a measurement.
{"formula": "MnAu3In", "space_group": "P2_1/m", "property": "magnetic ground state among collinear orders", "method": {"name": "r²SCAN", "program": "dft", "known_error": "On metals of V to Ni other than oxides and halides in our tests, it told rightly whether a magnet has a net moment or is an antiferromagnet in 82 of 96, made strong magnets' net moments 14% too large on average, and gave moments to 13 of 22 that have no magnetic order. Its competing phases and elements may have used any of our builds. Put on one zero, their energies agreed within 0.13 meV per atom in nine of ten, but about one magnetic run in fifty ended in another state."}, "notes": ["The moments are spins alone, and a site's is that within a sphere whose radius is about 0.4 of its atom's shortest bond.", "The values with spin–orbit coupling rest on a further run, with no atom moved and the spins started along c. All the others leave it out.", "Plain r²SCAN's moments in the antiferromagnetic metals that we tested were about right where the measured ones are large, but 1 to 2 μB too high where those are about 2 μB or less. Plain r²SCAN also gives moments, small or large, to many metals that have no magnetic order."], "caution": "Some of these results are doubtful; see the notes after them.", "structure": {"cell": {"a": 4.973, "b": 4.922, "c": 7.726, "beta": 108.88}, "sites": [["Mn", "2e", 0.1223, 0.25, 0.2876], ["Au", "2e", 0.5273, 0.25, 0.109], ["Au", "2e", 0.7186, 0.25, 0.5026], ["Au", "2e", 0.9195, 0.25, 0.8994], ["In", "2e", 0.3158, 0.25, 0.7023]], "relaxed_in": "r²SCAN", "starting_structure": "a calculated one from the Alexandria database"}, "values": {"magnetic_order": "antiferromagnetic", "kind_of_order_is_decided_in_this_method": true, "net_moment_μB_per_formula_unit": 0.0, "site_moments_μB": {"Mn": [4.24, -4.24]}, "with_spin_orbit": {"sizes_of_spin_moments_μB": {"Mn": 4.22}}, "without_it_on_the_same_k_points": {"sizes_of_spin_moments_μB": {"Mn": 4.23}}, "list_of_orders": [{"order": "the ground state's order (spins opposed in all of the Mn–Mn pairs at 4.58 Å, all at 4.83 Å and none at 4.86 Å)", "energy_meV_per_magnetic_atom": -2.2}, {"order": "parallel spins", "energy_meV_per_magnetic_atom": 0}, {"order": "spins opposed in 1/4 of the Mn–Mn pairs at 4.58 Å, 1/4 at 4.83 Å and 1/4 at 4.86 Å", "energy_meV_per_magnetic_atom": 7.5}, {"order": "spins opposed in none of the Mn–Mn pairs at 4.58 Å, none at 4.83 Å and all at 4.86 Å", "energy_meV_per_magnetic_atom": 17.8}]}, "ground_state": {"method": "r²SCAN", "program": "dft", "energy_above_hull_meV_per_atom": 47}, "notes_on_the_results": {"notes": ["By their coarse meshes of k-points, the list's energies can be several meV off.", "Spins are opposed in all of the Mn–Mn pairs at 4.57 Å and in all at 4.79 Å. The spins form (001) layers 3.1 to 4.2 Å apart, two up and two down.", "This is the lowest state found from 11 collinear starts. The list's distances and energies, per Mn, are from rougher runs with fewer k-points, on the structure relaxed from parallel spins. With the two compared states relaxed and with the full k-points, this state lies 14.9 meV per Mn below parallel spins. The list leaves out further states, from +33 up.", "This order ends lower than in the list, after a relaxation that shifts atoms by up to 0.04 Å."]}}